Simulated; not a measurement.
{"formula": "TiO(SO4)", "space_group": "C2/c", "property": "band gap under pressure", "method": {"name": "r²SCAN, from cells of slightly less and more volume with the shape and atoms relaxed, at 0 K", "program": "dft", "known_error": "In our tests of r²SCAN on nine mostly stiff crystals without moments, the gap's dE/d ln V was on average 1.0 eV from the measured one and its dE/dP 7 meV per GPa, though a soft crystal's error per GPa can be many times that."}, "notes": ["The remaining notes are on the crystal's structure and ground state.", "In a wide-gap oxide of Ti, V, Nb, Ta, Mo or W, the gap in r²SCAN is typically 0 to 15% below the measured edge of absorption, by our tests."], "structure": {"cell": {"a": 5.145, "b": 13.783, "c": 9.489, "beta": 89.94}, "sites": [["Ti", "4c", 0.25, 0.25, 0], ["Ti", "4e", 0, 0.0887, 0.25], ["S", "8f", 0.2499, 0.3919, 0.4331], ["O", "8f", 0.0092, 0.3481, 0.0851], ["O", "8f", 0.0515, 0.1851, 0.5912], ["O", "8f", 0.201, 0.1709, 0.1566], ["O", "8f", 0.2219, 0.0313, 0.6698], ["O", "8f", 0.2268, 0.0699, 0.4216]], "relaxed_in": "r²SCAN", "starting_structure": "a calculated one from the Materials Project"}, "values": {"gap_slope_with_pressure_meV_per_GPa": 19.6, "gap_slope_with_log_volume_eV": -1.18, "least_direct_gap_slope_with_log_volume_eV": -1.36, "hydrostatic_bulk_modulus_GPa": 60.3}, "ground_state": {"method": "r²SCAN", "program": "dft", "energy_above_hull_meV_per_atom": 0, "band_gap_eV": 3.08, "magnetic_order": "none"}, "notes_on_the_results": {"notes": ["With 2% less and more volume (steps of 0.02 in ln V), and the shape and atoms relaxed, the pressure changes by +1.29 and −1.13 GPa, which is a bulk modulus of 60.3 GPa. Each 1% of volume changes a by 0.36%, b by 0.28% and c by 0.36%, and the angles too.", "The r²SCAN gap changes by +24 meV when squeezed and by −24 meV when stretched, so dE/d ln V is −1.18 eV and dE/dP is 19.6 meV per GPa.", "The least direct gap changes by +27 meV when squeezed and by −28 meV when stretched, so its dE/d ln V is −1.36 eV and its dE/dP is 22.6 meV per GPa."]}, "run_times": {"this_property": ["r²SCAN relaxation in a fixed cell, 9 runs (28 atoms, 108 k-points): from 13 s (1 step) to 41 s (7 steps) on 16 vCPUs (AMD EPYC), summing to 4.3 min.", "r²SCAN single point with band energies, 3 runs (28 atoms, 45 k-points): from 11 s (bands at 55 k-points) to 14 s (bands at 61 k-points) on 16 vCPUs (AMD EPYC), summing to 37 s.", "Together these used 79 vCPU-minutes."]}}